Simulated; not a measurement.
{"formula": "Li3CuNp2S6", "space_group": "C2/m", "property": "a calculation that gave no result", "of": {"calculation": "an absorption spectrum", "settings": {"gap": "HSE06", "wavelength": 589, "thickness": 500}}, "method": {"name": "an absorption spectrum, for the crystal as relaxed in r²SCAN", "program": "dft"}, "notes": ["The remaining notes are on the crystal's structure and ground state.", "A partly filled 5f shell has several states in r²SCAN, and a calculation can end in one that is up to 0.1 eV per atom above the lowest, with another gap and another ranking of the magnetic orders.", "The ground state's moments on neptunium are the spins alone, without the orbital moments that spin–orbit coupling brings. The real moments on neptunium, and their order, may be quite different, or they may vanish.", "With moments on an open 5f shell, the gap in r²SCAN was typically one to two thirds of HSE06's in our tests, both without spin–orbit coupling, which may narrow them.", "r²SCAN can choose the wrong magnetic order, or give one to a crystal that really has none."], "structure": {"cell": {"a": 6.622, "b": 11.435, "c": 6.542, "beta": 109.67}, "sites": [["Li", "2a", 0, 0, 0], ["Li", "4g", 0, 0.3371, 0], ["Cu", "2d", 0, 0.5, 0.5], ["Np", "4h", 0, 0.1669, 0.5], ["S", "4i", 0.2514, 0, 0.7499], ["S", "8j", 0.2476, 0.3352, 0.7478]], "relaxed_in": "r²SCAN", "starting_structure": "a calculated one from the Alexandria database"}, "ground_state": {"method": "r²SCAN", "program": "dft", "energy_above_hull_meV_per_atom": 60, "magnetic_order": "antiferromagnetic"}, "notes_on_the_results": {"notes": ["The electrons settled in another state when the spectrum was calculated."]}, "run_times": {"this_calculation": ["r²SCAN single point with independent-particle optics, with its SCF unconverged (24 atoms, 96 k-points, 139 empty bands, spin-polarised): 6.5 min on 16 vCPUs (Intel Xeon).", "r²SCAN single point with independent-particle optics (24 atoms, 96 k-points, 1 k-point for the optics, 82 empty bands, spin-polarised): 6.3 min on 16 vCPUs (AMD EPYC).", "Together these used 3.4 vCPU-hours."]}}